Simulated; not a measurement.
{"formula": "Fe3NiRh12", "space_group": "P4/mmm", "property": "magnetocrystalline anisotropy and orbital moments", "method": {"name": "r²SCAN with spin–orbit coupling, in the projected form, by second variation, summed by tetrahedra", "program": "dft", "known_error": "On 20 ferromagnetic metals in our tests, given their measured structures and orders, it had the measured easy direction for 16 and the anisotropy constant within a factor of two for 10, but another order can reverse its sign. r²SCAN has no unique form for spins that can tilt. On 60 random magnets with small cells, in the DFT code but with smearing, older PAW data and coarser k-meshes, the spin–orbit part in its multicollinear form, which we trust less, differed from the projected form's by a median of 21%, and had the other sign for 6. In the projected form, second variation came within 10% of self-consistent runs for 56 of the 58 of those that had both."}, "notes": ["In the calculated order, spins are opposed in all of the Fe1–Fe2 pairs at 3.77 Å and in none of the Fe1–Fe1 pairs at 3.77 Å. An element's sites are numbered as they come in the structure. The real crystal's pattern can be another.", "The anisotropy is for 0 K, and includes the dipolar energy. We haven't tested the orbital moments against measurements.", "The remaining notes are on the crystal's structure and ground state.", "r²SCAN puts the magnetic metals Cr, Fe and Co too low in energy beside many of their compounds, so one that has been made can seem unstable, most of all where that element is among its competing phases.", "r²SCAN can give a metal moments that are too large, or that the real one lacks, and can choose the wrong order."], "caution": "The crystal's structure or ground state is in some doubt; see the notes after the results.", "structure": {"cell": {"a": 3.773, "c": 15.048}, "sites": [["Fe", "1a", 0, 0, 0], ["Fe", "2g", 0, 0, 0.2505], ["Ni", "1b", 0, 0, 0.5], ["Rh", "1c", 0.5, 0.5, 0], ["Rh", "1d", 0.5, 0.5, 0.5], ["Rh", "2h", 0.5, 0.5, 0.2505], ["Rh", "4i", 0, 0.5, 0.1254], ["Rh", "4i", 0, 0.5, 0.3766]], "relaxed_in": "r²SCAN", "starting_structure": "a calculated one from the Alexandria database"}, "values": {"anisotropy_constant_MJ_per_m3": -0.88, "anisotropy_energy_meV_per_magnetic_atom": -0.29, "easy_plane_at_right_angles_to": "c", "direction_is_clear_of_the_k_point_error": true, "field_that_turns_it_out_of_the_plane_T": 5.8, "spin_magnetisation_T": 0.38, "orbital_moments_μB": {"spins along c": {"Fe1": 0.06, "Fe2": 0.058, "Ni": 0.066, "Rh1": 0.004, "Rh2": 0.024, "Rh3": 0.02, "Rh4": 0.0, "Rh5": 0.035}, "spins along a": {"Fe1": 0.057, "Fe2": 0.062, "Ni": 0.073, "Rh1": 0.005, "Rh2": 0.034, "Rh3": 0.02, "Rh4": 0.003, "Rh5": 0.035}}}, "ground_state": {"method": "r²SCAN", "program": "dft", "energy_above_hull_meV_per_atom": 27, "magnetic_order": "ferrimagnetic", "kind_of_order_is_decided_in_this_method": false}, "notes_on_the_results": {"notes": ["Spin–orbit coupling is added to the collinear state by second variation. In r²SCAN the spin moments within atomic spheres are Fe1 −3.36, Fe2 3.37, Ni 1.02, Rh1 −0.23, Rh2 0.47, Rh3 0.37, Rh5 0.50 μB. The magnetic atoms are taken to be those of Fe1, Fe2 and Ni.", "The spins lie in the plane at right angles to c. Along c they cost 0.293 meV per magnetic atom more, so K = −0.88 MJ/m³, to within about 0.09 from the k-points and how they are summed.", "In meV per magnetic atom, the energy along a less that along c is made of −0.238 from spin–orbit coupling in second variation with smearing, +0.016 from removing the smearing and −0.071 from the dipolar fields between the atoms (without a sample's shape). Half the change in each element's spin–orbit energy is Fe −0.059, Ni −0.041, Rh −0.129. That splits what two elements cause together equally between them, and would add up to the first part if second order were exact.", "Orbital moments are means over a site's atoms, projected on orthogonalised (Löwdin) atomic orbitals, in second variation, and positive where parallel to the atom's spin.", "As a magnet it has no easy axis, and so no magnetic hardness.", "The dipolar part is summed over the spin density of the run without spin–orbit coupling. It leaves out each atom's field on itself, taking an atom to be all the points that lie nearest to it.", "In its projected form, r²SCAN sees the spin density only along the direction that is being tested, so a tilt of the spins away from that direction has no exchange field.", "The finest k-mesh has 1,600 points. The directions' energies are summed on it by tetrahedra, which have no smearing but converge more slowly with the k-mesh. The density, the spin and orbital moments and the elements' shares have a Gaussian smearing of 0.1 eV. The PAW data and the cutoff, of 561 eV, are the defaults of the DFT code.", "The remaining notes are on the crystal's structure and ground state.", "The magnetic order is undecided, since the lowest states are too close to rank with confidence."]}, "run_times": {"this_property": ["r²SCAN single point (16 atoms, 200 k-points, spin-polarised): 51 s on 8 vCPUs (Intel Xeon).", "NumPy and SciPy, dipolar sum over the spin density: 12 s on 8 vCPUs (Intel Xeon).", "r²SCAN single point with force-theorem magnetic anisotropy, continued from the converged state (16 atoms, 200 k-points, 1,600-point k-mesh for the non-self-consistent bands, spin-polarised): 9.0 min on 8 vCPUs (Intel Xeon).", "Together these used 80 vCPU-minutes."]}}